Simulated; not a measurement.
{"formula": "BaNi(SO4)2", "space_group": "C2/m", "property": "dielectric response", "method": {"name": "r²SCAN+U (U = 2.4 eV on Ni) finite displacements for the vibrations and the Born charges, by forces and Berry phases, and HSE06 perturbation theory for the electronic permittivity, at 0 K, in its magnetic order and averaged over that order's domains", "program": "dft", "known_error": "In our tests of this method on magnetic insulators in which HSE06 gave a value, most of them with a U, the electronic permittivity was typically 5% from the measured one (12 crystals, whose mean errors reached 10%), and the static one typically 7% (15, many measured at room temperature, whose mean errors reached 21%)."}, "notes": ["Perturbation theory here doesn't take r²SCAN with spin, so the electronic permittivity is HSE06's, on the same structure.", "The indices and the reflectance, at normal incidence, hold well below the gap and above the vibrations, and the polarisability is by Clausius and Mossotti's relation. A single permittivity is a mean over directions, and the single index and the reflectance follow from the mean electronic permittivity. The principal indices are listed lowest first, and the birefringence is their spread.", "Tensors have x along a and y in the plane of a and b, and a Born tensor is that of the atom at its site's listed position, with a row for each direction of the field. An element's sites are numbered in the structure's order.", "The listed frequencies are harmonic, at Γ and transverse, with each degenerate set given once. Stability away from Γ wasn't calculated.", "The remaining notes are on the crystal's structure and ground state.", "In our tests on oxides of divalent Mn or Ni, the gap in r²SCAN with a U was mostly too narrow, by up to 1.8 eV.", "r²SCAN+U can choose the wrong magnetic order, or give one to a crystal that really has none."], "values": {"static_permittivity": 7.82, "electronic_permittivity": 2.64, "ionic_permittivity": 5.18, "refractive_index": 1.62, "principal_refractive_indices": [1.599, 1.633, 1.641], "birefringence": 0.042, "reflectance_below_the_gap": 0.057, "electronic_polarisability_Å3_per_formula_unit": 13.8, "static_permittivity_tensor": [[7.31, 0, 0.08], [0, 10.3, 0], [0.08, 0, 5.88]], "electronic_permittivity_tensor": [[2.56, 0, 0.01], [0, 2.69, 0], [0.01, 0, 2.67]], "born_charges_e": [{"site": "Ba", "mean": 2.74, "tensor": [[2.36, 0, 0.1], [0, 2.7, 0], [-0.23, 0, 3.15]]}, {"site": "Ni", "mean": 2.35, "tensor": [[2.38, 0, -0.25], [0, 2.45, 0], [0.27, 0, 2.21]]}, {"site": "S", "mean": 3.75, "tensor": [[3.58, 0, 0.31], [0, 4.09, 0], [-0.1, 0, 3.59]]}, {"site": "O1", "mean": -1.43, "tensor": [[-1.89, 0, -0.87], [0, -0.89, 0], [-0.73, 0, -1.51]]}, {"site": "O2", "mean": -1.6, "tensor": [[-1.48, 0, 0.48], [0, -1.23, 0], [0.59, 0, -2.1]]}, {"site": "O3", "mean": -1.63, "tensor": [[-1.29, -0.75, 0.08], [-0.78, -2.27, 0.09], [0.11, 0.13, -1.33]]}], "infrared_active_frequencies_cm-1": [66, 67, 108, 136, 188, 199, 235, 246, 321, 441, 482, 584, 598, 661, 995, 1050, 1055, 1205], "permittivity_that_each_adds": [1.52, 0.89, 0.01, 0.68, 0.16, 0.26, 0.5, 0.34, 0.16, 0.02, 0.0, 0.04, 0.04, 0.07, 0.01, 0.16, 0.21, 0.12], "other_optical_frequencies_cm-1": [103, 146, 157, 161, 233, 295, 439, 486, 590, 595, 671, 1002, 1047, 1092, 1247], "highest_polar_longitudinal_frequency_cm-1": 1291}, "structure": {"cell": {"a": 8.174, "b": 5.219, "c": 7.735, "beta": 95.56}, "sites": [["Ba", "2a", 0, 0, 0], ["Ni", "2c", 0, 0, 0.5], ["S", "4i", 0.375, 0, 0.7051], ["O", "4i", 0.2444, 0, 0.5641], ["O", "4i", 0.3157, 0, 0.8813], ["O", "8j", 0.02, 0.268, 0.3053]], "relaxed_in": "r²SCAN+U (U = 2.4 eV on Ni)", "starting_structure": "a calculated one from the Alexandria database"}, "ground_state": {"method": "r²SCAN+U", "program": "dft", "energy_above_hull_meV_per_atom": 16, "magnetic_order": "antiferromagnetic"}, "notes_on_the_results": {"notes": ["Of the 5.18 that the ions add to the mean permittivity, 1.52 comes from the vibration at 66 cm⁻¹ (kinetic energy 48% O and 42% Ba), 0.89 from that at 67 cm⁻¹ (62% Ba, 17% O and 13% Ni) and 0.68 from that at 136 cm⁻¹ (56% O and 32% Ba). The polar vibrations' mean frequency, weighted by what each adds and taken over inverse squares, is 92 cm⁻¹.", "The lowest optical vibration's kinetic energy is 48% O and 42% Ba, and the highest one's 58% O and 42% S.", "The structure's symmetry forbids piezoelectricity.", "For comparison, the crystal was relaxed again and calculated wholly in PBEsol, with a U of 6.2 eV on Ni. Its volume there is 0.4% smaller. Its gap on the k-mesh is then 4.17 eV. That gives a mean electronic permittivity of 2.87 and a static one of 9.66, with the lowest vibration at 50 cm⁻¹. That relaxation, and any run in PBEsol with phonons or Berry phases, count in this record's times, but not in its values."]}, "run_times": {"this_property": ["r²SCAN+U finite-difference Γ-point phonons with their ground state (24 atoms, 45 k-points, spin-polarised): 14 min on 16 vCPUs (AMD EPYC).", "r²SCAN+U single point with Berry-phase polarisation, 37 runs (24 atoms, 45 k-points, spin-polarised): 12 to 27 s each on 16 vCPUs (AMD EPYC), summing to 13 min.", "HSE06 single point (24 atoms, 12 k-points, spin-polarised): 45 s on 16 vCPUs (AMD EPYC).", "HSE06 DFPT permittivity and Born charges with their ground state (24 atoms, 12 k-points, further k-points of its own for the field's response, spin-polarised): 3.6 min on 32 vCPUs (AMD EPYC).", "PBEsol+U single point, 2 runs (24 atoms, spin-polarised): 11 s (45 k-points) and 23 s (128 k-points) on 16 vCPUs (AMD EPYC).", "PBEsol+U relaxation (24 atoms, 45 k-points, spin-polarised, 7 steps): 18 s on 16 vCPUs (AMD EPYC).", "PBEsol+U single point with band energies, 3 runs (24 atoms, 128 k-points, spin-polarised): from 21 s (bands at 15 k-points) to 47 s (bands at 146 k-points) on 16 vCPUs (AMD EPYC), summing to 97 s.", "PBEsol+U DFPT Γ-point phonons, permittivity and Born charges with their ground state (24 atoms, 45 k-points, further k-points of its own for the field's response, spin-polarised): 1.7 min on 16 vCPUs (AMD EPYC).", "Together these used 10 vCPU-hours."]}}